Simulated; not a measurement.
{"fragment": "CH2C(O)CHCCCH", "formula": "C6H4O", "face": "Rh(100)", "about": "Part of a network of reactions for the thermal atomic layer deposition of Rh on itself. The slab was cut from the crystal at rev-vdW-DF2's lattice (a = 3.811 Å), and is 7.6 Å thick, with its lowest 60% of atoms held. In rev-vdW-DF2 its surface energy is 14% above that of the lowest face that was tried, (111). In rev-vdW-DF2's tests of this slab with Cl, CO and an adatom, a finer k-mesh than the energies' moved an energy of adsorption by up to 0.01 eV (0.6%), a wider cell (where the site was the same) by 0.007 eV (0.4%), and more held layers by 0.02 eV (1.1%), where the percentages are of those energies' mean size.", "method": "Plane-wave PAW DFT. rev-vdW-DF2 made the structures and vibrations, from starts that learned potentials proposed, and r²SCAN+rVV10, optB88-vdW and RPBE are single points on those structures. optB88-vdW is close kin to rev-vdW-DF2, so their agreement shows little, and RPBE has no dispersion, so it binds large fragments too weakly. A star marks what is adsorbed. Each fragment is alone in its cell on a clean face, where a film that grows is crowded and rough. Energies are electronic, with no zero-point energy unless they say so. The slab is Rh80, with its lowest 48 atoms held, in a cell of 1.16 nm² by 22.5 Å, with a dipole correction. Its k-mesh is 2×2 shifted for structures and 3×3 for energies, which are extrapolated from a Gaussian smearing of 0.2 eV. Each energy had a search for lower electronic states. rev-vdW-DF2's also tested for a magnet, and the other methods have spin only where it found one. Free molecules and solids were relaxed in rev-vdW-DF2 too, in cells and meshes of their own, and each method has one cutoff for them and the slab. Atoms count as bonded within 1.22 times the sum of their covalent radii plus 0.1 Å, and hollows of different stacking aren't told apart. Wavenumbers are with the slab held still, so by the reduced mass the stretch of a bond to one of its atoms is too low, by up to about half where that atom is much the lighter.", "search": "The learned potential PET-MAD relaxed 112 starts, which were made by docking it at random sites. It then tried 96 changes to the lowest. Another learned potential relaxed 144 more starts. DFT relaxed 5 of the proposed structures.", "known_errors": ["Against 9 binding energies of H, O and small molecules on Ru, Rh and Ir, derived from measurements, the mean absolute error was 0.33 eV (29% of the mean size) in rev-vdW-DF2, 0.49 (43%) in r²SCAN+rVV10, 0.33 (29%) in optB88-vdW and 0.29 (25%) in RPBE. In rev-vdW-DF2, all of them were too strong. RPBE's error is mostly that of NH₃ and two alkanes, which it binds too weakly or not at all. In rev-vdW-DF2, 7 differences between them of over 0.2 eV (0.61 on average) were 25% off, and 100% had the right sign. So rev-vdW-DF2 missed our pass mark (0.2 eV and 25%, with differences under 50% off and 85% right in sign). Trends between faces are barely tested. No measured case had a halogen, a precursor or a large ligand, or was on Mo or a compound.", "A random 75 early fragments were searched again, about three times as hard and from another seed. In rev-vdW-DF2 that found a state over 0.1 eV lower (3% of a mean formation energy) in 6 of them, by at most 0.8 eV. The larger ones among them had had about 50 to 65 starts on PET-MAD, where later ones have 112."], "first_starts_that_became_something_else_on_PET-MAD": {"cyclo[C(CH)CCHC(O)CH2]*": 2, "CHCCCHC(CH)O* + H*": 1, "cyclo[C(O)CH2CHCCCH]*": 1, "CH2C(O)CHCCC* + H*": 1}, "formation_energy_eV": {"reaction": "6 CH4(g) + H2O(g) → CH2C(O)CHCCCH* + 11 H2(g)", "rev-vdW-DF2": 5.83, "r²SCAN+rVV10": 6.33, "optB88-vdW": 5.91, "RPBE": 8.37, "range": "2.54 eV, 38% of their mean size (0.50 eV without RPBE)", "signs": "agree"}, "in_rev-vdW-DF2": {"bonded": "C to 2 Rh (×3); C to 1 Rh (×3); O to 1 Rh", "bonds_to_the_slab_Å": {"C1–Rh(s)": [2.09, 2.09], "C3–Rh(s)": [2.14, 2.15], "C4–Rh(s)": [2.01, 2.12], "C5–Rh(s)": [2.18], "C7–Rh(s)": [2.29], "C8–Rh(s)": [2.15], "O11–Rh(s)": [2.02]}, "own_bonds_Å": {"C1–C3": 1.35, "C3–C4": 1.39, "C4–C5": 1.43, "C5–C7": 1.48, "C7–C8": 1.43, "C7–O11": 1.32}, "bader_charge_e": -0.82, "bader_charges_e": {"C1": -0.16, "C3": -0.27, "C4": -0.13, "C5": -0.05, "C7": 0.62, "C8": -0.1, "O11": -1.01}, "work_function_eV": {"clean": 5.37, "with_it": 4.86}, "d_band_centre_of_the_bonded_atoms_when_clean_eV": -1.69, "largest_move_of_a_slab_atom_Å": 0.17, "wavenumbers_cm-1": "106 125 217 282 305 333 348 374 377 382 434 462 551 566 596 680 708 781 851 869 889 915 957 1159 1225 1274 1353 1416 1608 3009 3022 3097 3117", "poses_and_their_eV_above_it_on_the_structures_mesh": [["C to 2 Rh (×3); C to 1 Rh (×3); O to 1 Rh", 0.0], ["C to 2 Rh (×3); C to 1 Rh (×3); O to 2 Rh", 0.05], ["C to 2 Rh (×4); C to 1 Rh (×2); O to 1 Rh", 0.07], ["C to 2 Rh (×3); C to 1 Rh (×3); O to 2 Rh", 0.17]], "structure_Å": "C1 0.00 0.00 1.69; H2 -0.03 -0.67 2.54; C3 -0.01 1.33 1.48; C4 -0.07 2.72 1.50; C5 0.78 3.70 2.08; H6 1.57 3.41 2.79; C7 0.42 5.14 2.06; C8 1.43 6.13 2.25; H9 2.40 5.82 2.65; H10 1.10 7.13 2.54; O11 -0.86 5.48 2.01; Rh(s) 1.37 0.36 0.15; Rh(s) -1.36 0.35 0.14; Rh(s) 1.45 3.15 0.08; Rh(s) -1.42 3.10 0.05; Rh(s) 1.42 5.83 0.12; Rh(s) -1.37 5.80 0.08"}, "run_times": ["a search for a fragment's poses with the learned potential PET-MAD (91 atoms): 722 s on 16 vCPUs (Intel Xeon).", "relaxations with a learned potential, and not DFT (91 atoms): 25 s on one shared H100.", "rev-vdW-DF2 relaxation of a slab, 6 runs (80 to 91 atoms): 67 to 256 s each on 16 vCPUs (AMD EPYC, Intel Xeon).", "rev-vdW-DF2 single point on a slab, with a search for lower electronic states, 4 runs (80 to 91 atoms): 26 to 531 s each on 16 vCPUs (AMD EPYC).", "r²SCAN+rVV10 single point on a slab, with a search for lower electronic states, 2 runs (80 to 91 atoms): 309 to 426 s each on 16 vCPUs (Intel Xeon).", "optB88-vdW single point on a slab, with a search for lower electronic states, 2 runs (80 to 91 atoms): 98 to 128 s each on 16 vCPUs (Intel Xeon).", "RPBE single point on a slab, with a search for lower electronic states, 2 runs (80 to 91 atoms): 41 to 62 s each on 16 vCPUs (Intel Xeon).", "rev-vdW-DF2 force constants of an adsorbate by finite differences in the DFT code, 2 runs (91 atoms): 639 to 897 s each on 16 vCPUs (AMD EPYC)."]}